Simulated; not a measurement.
{"material": "amorphous Zr₉₀Al₁₀ oxynitride with 35% N", "family": "amorphous high-κ oxides", "design": {"base": "Zr", "second": "Al", "second_percent": 10, "third": null, "third_percent": 0, "fourth": null, "fourth_percent": 0, "nitrogen": 35}, "nominal_atomic_percent": {"Al": 3.76, "N": 21.84, "O": 40.56, "Zr": 33.84}, "method": "The learned potential PET-MAD-S 1.6 cooled 6 melts of about 100 atoms (starting temperature 3700 to 4300 K) at 81 to 250 K/ps, with its pressure corrected to DFT's, to 45% of their starting temperature, and then to 300 K in a few ps. r²SCAN+rVV10 then relaxed each glass's atoms and volume at 0 K. Springs kept the hot anions from pairing. So fast a quench leaves more disorder than a real glass has, and the composition may really crystallise or unmix. VASP then calculated the cells in r²SCAN+rVV10 at one k-point, without spin. A cell counts as relaxed if no force is over 0.15 eV/Å. A learned potential proposes how the ions follow a strain or a field, and directions in which it slides are pinned. That can leave one cell's modulus a fifth too high. The moduli are Voigt's averages, an upper bound. Neighbours are counted within 1.32 times the cation's usual distance to its three nearest anions, and their means are over the cations. The mean bond length averages each kind of bond's median. The formation energy is from the elements' crystals and molecules, whose runs had their own cutoff and k-meshes, with no correction. The electrons' responses are plain r²SCAN's. The spectrum is of independent electrons on a finer mesh, with the empty bands raised by HSE06's shift. Tauc's line is fitted where α is 30,000 to 200,000 per cm, and no gap is given where it ends well below the cells' lowest transitions. The index is at 633 nm, from ε∞ in a finite field, with that spectrum's dispersion.", "check_against_measurements": {"summary": "Against measurements on dense films and bulk glasses of oxides and oxynitrides, this method's mean error, and its root-mean-square error in a change, were: density 1% low and 5% (45 cases); Young's modulus 18% low and 21% (29 cases); index 1% high and 3% (34 cases); dielectric constant κ 3% low and 37% (76 cases); Tauc gap 13% low and 23% (31 cases, and 1 with no value). Over amorphous materials of all sorts, they were 1% high and 2% for 50 bond lengths, and 1% high and 13% for 53 coordination numbers. No formation energy or thermal conductivity was compared.", "properties": {"density": {"bar": "met", "least_change_taken_as_resolved": "12%"}, "Young's modulus": {"bar": "missed, with an error in a change of 21% (23% among films), against a bar of 11% and 64% for predicting no change", "least_change_taken_as_resolved": "26%"}, "refractive index": {"bar": "missed, with an error in a change of 4.1% among films, against a bar of 3.5% and 19% for predicting no change", "least_change_taken_as_resolved": "7%"}, "dielectric constant κ": {"bar": "missed, with an error in a change of 37% (45% among films), against a bar of 15% and 90% for predicting no change", "least_change_taken_as_resolved": "57%"}, "Tauc gap": {"bar": "missed, with an error in a change of 23%, against a bar of 9% and 39% for predicting no change", "least_change_taken_as_resolved": "26%"}, "mean bond length": {"bar": "missed, with an error in a change of 2.7% among films, against a bar of 2% and 22% for predicting no change", "least_change_taken_as_resolved": "4%"}, "mean coordination number": {"bar": "missed, with an error in a change of 13% (15% among films), against a bar of 10% and 69% for predicting no change", "least_change_taken_as_resolved": "17%"}}}, "known_limit": "In the comparison with measurements, five of nine films with much La or Zr had a calculated κ of 1.6 to 1.8 times the measured one, though two of LaLuO₃ had a third too little. So a rise in κ that comes from adding either may not be real.", "density_g_per_cm3": {"mean": 5.45, "standard_error": 0.062, "cells": 6}, "youngs_modulus_gpa": {"mean": 149.705, "standard_error": 8.305, "cells": 6}, "refractive_index": {"mean": 2.453, "standard_error": 0.024, "cells": 4}, "static_dielectric_constant": {"mean": 28.577, "standard_error": 2.064, "cells": 4}, "tauc_gap_ev": {"mean": 3.239, "standard_error": 0.024, "cells": 4}, "mean_coordination": {"mean": 5.969, "standard_error": 0.066, "cells": 6}, "mean_bond_length_angstrom": {"mean": 2.131, "standard_error": 0.004, "cells": 6}, "formation_energy_ev_per_atom": {"mean": -2.876, "standard_error": 0.004, "cells": 6}, "reuss_lower_bound_on_youngs_modulus_gpa": 129.957, "neighbours": {"Al": {"N": {"number": 1.435, "median_distance_angstrom": 1.894}, "O": {"number": 3.043, "median_distance_angstrom": 1.804}}, "N": {"Al": {"number": 0.252, "median_distance_angstrom": 1.894}, "Zr": {"number": 3.748, "median_distance_angstrom": 2.161}}, "O": {"Al": {"number": 0.287, "median_distance_angstrom": 1.804}, "Zr": {"number": 3.094, "median_distance_angstrom": 2.153}}, "Zr": {"N": {"number": 2.419, "median_distance_angstrom": 2.161}, "O": {"number": 3.719, "median_distance_angstrom": 2.153}}}, "spectrum": {"note": "Near and below the gap it includes the defect states that so fast a quench leaves.", "photon_energy_ev": [2.2, 2.7, 3.2, 3.7, 4.2, 4.7, 5.2, 5.7, 6.2], "epsilon_2": [0.0, 0.0, 0.028, 0.469, 1.69, 3.086, 4.279, 5.447, 5.921]}, "notes_on_the_results": {"remarks": ["1 of the 6 melts showed Bragg peaks at first, and ended amorphous only when cooled again, faster.", "HSE06's highest filled and lowest empty levels at Γ, which may be a defect's, lie 3.39, 3.18, 3.50, 3.15 eV apart in the cells. It puts the six levels on each side of the gap 0.84 eV further apart, on average, than r²SCAN does.", "Tauc's line is fitted to the cells' mean r²SCAN spectrum of independent electrons, raised by that much, where α is 30,000 to 200,000 cm⁻¹. α first reaches 10,000 cm⁻¹ at 3.50 eV and 100,000 cm⁻¹ at 4.10 eV.", "The cells' own indices are 2.512, 2.415, 2.472, 2.411, and those cells' mean density is 5.421 g/cm³."]}, "run_times": ["melt and quench on the learned potential PET-MAD-S 1.6 (with VASP's single points, to correct its pressure), 6 runs (96 to 101 atoms): 4,256 to 7,794 s each on 4 vCPUs (AMD EPYC, Intel Xeon).", "r²SCAN+rVV10 relaxation in VASP, 6 runs (96 to 101 atoms): 398 to 1,040 s each on 16 vCPUs (AMD EPYC, Intel Xeon).", "r²SCAN response to a field in VASP, 4 runs (96 to 101 atoms): 1,545 to 2,764 s each on 16 vCPUs (AMD EPYC, Intel Xeon).", "r²SCAN+rVV10 force constants in VASP, 4 runs (96 to 101 atoms): 500 to 803 s each on 16 vCPUs (AMD EPYC, Intel Xeon).", "r²SCAN+rVV10 elastic constants in VASP, 6 runs (96 to 101 atoms): 612 to 1,096 s each on 16 vCPUs (AMD EPYC, Intel Xeon).", "HSE06 levels in VASP, 4 runs (96 to 101 atoms): 222 to 673 s each on 16 vCPUs (AMD EPYC, Intel Xeon).", "r²SCAN optical spectrum in VASP, 4 runs (96 to 101 atoms): 769 to 1,023 s each on 16 vCPUs (AMD EPYC)."]}